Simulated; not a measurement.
{"formula": "ZnSiO3", "space_group": "Ibam", "property": "infrared spectrum", "method": {"name": "r²SCAN, from the harmonic vibrations at Γ and the Born charges", "program": "dft", "known_error": "In our tests of r²SCAN on 200 measured infrared and Raman lines of 41 crystals, half of the frequencies were within 1.6% and nine in ten within 7%, soft ones worst, but no intensity was compared with a measurement."}, "notes": ["By symmetry, the optical modes are 8Ag + 10B1g + 6B2g + 6B3g, seen in Raman spectra alone; 6B1u + 8B2u + 8B3u, seen in infrared spectra alone; and 5Au, seen in neither.", "Only a few kinds of bond are examined in naming a mode's motion, so it may also stretch others.", "The lines are at their harmonic, transverse frequencies. Stability away from Γ wasn't calculated. Intensities are areas, averaged over directions and for a mole of the formula as it's written. A relative one has the largest as 100, and is null where symmetry forbids the line. Brackets give the direction of the field that is absorbed. Only the main shares of the kinetic energy are given.", "The remaining notes are on the crystal's structure and ground state.", "The gap in r²SCAN is typically 20 to 30% too narrow, by our tests."], "caution": "The crystal's structure or ground state is in some doubt; see the notes after the results.", "values": {"infrared_active_lines": 22, "strongest_line_cm-1": 933, "its_intensity_km_per_mol": 880, "total_intensity_km_per_mol": 3456, "highest_polar_longitudinal_frequency_cm-1": 1141, "lines": [{"frequency_cm-1": 51, "symmetry": "B2g", "relative_intensity": null, "raman_active": true, "kinetic_energy": "Zn 72%, O 25%"}, {"frequency_cm-1": 87, "symmetry": "B1u (∥ c)", "relative_intensity": 0, "raman_active": false, "kinetic_energy": "O 62%, Zn 32%"}, {"frequency_cm-1": 90, "symmetry": "B3g", "relative_intensity": null, "raman_active": true, "kinetic_energy": "Zn 67%, O 32%"}, {"frequency_cm-1": 91, "symmetry": "Ag", "relative_intensity": null, "raman_active": true, "kinetic_energy": "Zn 74%, O 16%"}, {"frequency_cm-1": 92, "symmetry": "Au", "relative_intensity": null, "raman_active": false, "kinetic_energy": "Zn 97%"}, {"frequency_cm-1": 94, "symmetry": "B2g", "relative_intensity": null, "raman_active": true, "kinetic_energy": "O 58%, Zn 24%, Si 18%"}, {"frequency_cm-1": 96, "symmetry": "B1g", "relative_intensity": null, "raman_active": true, "kinetic_energy": "O 45%, Si 32%, Zn 23%"}, {"frequency_cm-1": 127, "symmetry": "B1g", "relative_intensity": null, "raman_active": true, "kinetic_energy": "O 64%, Zn 32%"}, {"frequency_cm-1": 131, "symmetry": "B3g", "relative_intensity": null, "raman_active": true, "kinetic_energy": "Zn 91%"}, {"frequency_cm-1": 136, "symmetry": "B2u (∥ b)", "relative_intensity": 2, "raman_active": false, "kinetic_energy": "O 74%, Zn 17%"}, {"frequency_cm-1": 138, "symmetry": "B1u (∥ c)", "relative_intensity": 0, "raman_active": false, "kinetic_energy": "Zn 72%, O 25%"}, {"frequency_cm-1": 195, "symmetry": "B3u (∥ a)", "relative_intensity": 1, "raman_active": false, "kinetic_energy": "O 79%, Zn 19%"}, {"frequency_cm-1": 209, "symmetry": "B2u (∥ b)", "relative_intensity": 14, "raman_active": false, "kinetic_energy": "O 59%, Zn 33%"}, {"frequency_cm-1": 232, "symmetry": "Ag", "relative_intensity": null, "raman_active": true, "kinetic_energy": "O 65%, Si 22%"}, {"frequency_cm-1": 244, "symmetry": "B1g", "relative_intensity": null, "raman_active": true, "kinetic_energy": "Zn 56%, O 29%, Si 15%"}, {"frequency_cm-1": 247, "symmetry": "Ag", "relative_intensity": null, "raman_active": true, "kinetic_energy": "O 90%"}, {"frequency_cm-1": 256, "symmetry": "B3u (∥ a)", "relative_intensity": 13, "raman_active": false, "kinetic_energy": "O 45%, Zn 44%"}, {"frequency_cm-1": 273, "symmetry": "B1g", "relative_intensity": null, "raman_active": true, "kinetic_energy": "O 52%, Zn 47%"}, {"frequency_cm-1": 273, "symmetry": "B3u (∥ a)", "relative_intensity": 4, "raman_active": false, "kinetic_energy": "O 83%"}, {"frequency_cm-1": 282, "symmetry": "B2g", "relative_intensity": null, "raman_active": true, "kinetic_energy": "O 56%, Si 43%"}, {"frequency_cm-1": 298, "symmetry": "B1u (∥ c)", "relative_intensity": 0, "raman_active": false, "kinetic_energy": "O 35%, Si 33%, Zn 32%"}, {"frequency_cm-1": 302, "symmetry": "Au", "relative_intensity": null, "raman_active": false, "kinetic_energy": "O 90%"}, {"frequency_cm-1": 303, "symmetry": "B3g", "relative_intensity": null, "raman_active": true, "kinetic_energy": "O 73%, Zn 22%"}, {"frequency_cm-1": 307, "symmetry": "Ag", "relative_intensity": null, "raman_active": true, "kinetic_energy": "O 86%"}, {"frequency_cm-1": 331, "symmetry": "B3u (∥ a)", "relative_intensity": 1, "raman_active": false, "kinetic_energy": "Zn 70%, O 30%"}, {"frequency_cm-1": 334, "symmetry": "B1g", "relative_intensity": null, "raman_active": true, "kinetic_energy": "O 86%"}, {"frequency_cm-1": 352, "symmetry": "B2u (∥ b)", "relative_intensity": 1, "raman_active": false, "kinetic_energy": "O 98%"}, {"frequency_cm-1": 425, "symmetry": "B2u (∥ b)", "relative_intensity": 4, "raman_active": false, "kinetic_energy": "Si 53%, O 45%"}, {"frequency_cm-1": 433, "symmetry": "B2g", "relative_intensity": null, "raman_active": true, "kinetic_energy": "O 97%"}, {"frequency_cm-1": 465, "symmetry": "Au", "relative_intensity": null, "raman_active": false, "kinetic_energy": "O 96%"}, {"frequency_cm-1": 476, "symmetry": "B2u (∥ b)", "relative_intensity": 11, "raman_active": false, "kinetic_energy": "O 54%, Si 45%"}, {"frequency_cm-1": 479, "symmetry": "B3g", "relative_intensity": null, "raman_active": true, "kinetic_energy": "O 81%, Zn 15%"}, {"frequency_cm-1": 480, "symmetry": "B1g", "relative_intensity": null, "raman_active": true, "kinetic_energy": "Si 47%, O 38%, Zn 15%"}, {"frequency_cm-1": 486, "symmetry": "B1u (∥ c)", "relative_intensity": 2, "raman_active": false, "kinetic_energy": "O 92%"}, {"frequency_cm-1": 516, "symmetry": "B1u (∥ c)", "relative_intensity": 63, "raman_active": false, "kinetic_energy": "O 75%, Si 15%"}, {"frequency_cm-1": 519, "symmetry": "Ag", "relative_intensity": null, "raman_active": true, "kinetic_energy": "O 53%, Si 43%"}, {"frequency_cm-1": 525, "symmetry": "B3g", "relative_intensity": null, "raman_active": true, "kinetic_energy": "O 93%"}, {"frequency_cm-1": 529, "symmetry": "B3u (∥ a)", "relative_intensity": 0, "raman_active": false, "kinetic_energy": "O 50%, Si 40%"}, {"frequency_cm-1": 532, "symmetry": "B1g", "relative_intensity": null, "raman_active": true, "kinetic_energy": "O 52%, Si 33%, Zn 15%"}, {"frequency_cm-1": 541, "symmetry": "Au", "relative_intensity": null, "raman_active": false, "kinetic_energy": "O 100%"}, {"frequency_cm-1": 558, "symmetry": "B2g", "relative_intensity": null, "raman_active": true, "kinetic_energy": "O 88%"}, {"frequency_cm-1": 611, "symmetry": "B3u (∥ a)", "relative_intensity": 9, "raman_active": false, "kinetic_energy": "Si 51%, O 44%"}, {"frequency_cm-1": 629, "symmetry": "Ag", "relative_intensity": null, "raman_active": true, "kinetic_energy": "O 58%, Si 42%"}, {"frequency_cm-1": 767, "symmetry": "B3g", "relative_intensity": null, "raman_active": true, "kinetic_energy": "Si 89%", "motion": "stretches Si–O"}, {"frequency_cm-1": 779, "symmetry": "Au", "relative_intensity": null, "raman_active": false, "kinetic_energy": "Si 89%", "motion": "stretches Si–O"}, {"frequency_cm-1": 866, "symmetry": "B2u (∥ b)", "relative_intensity": 49, "raman_active": false, "kinetic_energy": "O 81%, Si 19%", "motion": "stretches Si–O"}, {"frequency_cm-1": 877, "symmetry": "B1g", "relative_intensity": null, "raman_active": true, "kinetic_energy": "O 80%, Si 19%", "motion": "stretches Si–O"}, {"frequency_cm-1": 933, "symmetry": "Ag", "relative_intensity": null, "raman_active": true, "kinetic_energy": "O 59%, Si 41%", "motion": "stretches Si–O"}, {"frequency_cm-1": 933, "symmetry": "B3u (∥ a)", "relative_intensity": 100, "raman_active": false, "kinetic_energy": "O 60%, Si 39%", "motion": "stretches Si–O"}, {"frequency_cm-1": 976, "symmetry": "B1g", "relative_intensity": null, "raman_active": true, "kinetic_energy": "O 65%, Si 35%", "motion": "stretches Si–O"}, {"frequency_cm-1": 984, "symmetry": "B3u (∥ a)", "relative_intensity": 1, "raman_active": false, "kinetic_energy": "O 74%, Si 25%", "motion": "stretches Si–O"}, {"frequency_cm-1": 1003, "symmetry": "Ag", "relative_intensity": null, "raman_active": true, "kinetic_energy": "O 74%, Si 26%", "motion": "stretches Si–O"}, {"frequency_cm-1": 1037, "symmetry": "B2g", "relative_intensity": null, "raman_active": true, "kinetic_energy": "O 77%, Si 23%", "motion": "stretches Si–O"}, {"frequency_cm-1": 1037, "symmetry": "B2u (∥ b)", "relative_intensity": 13, "raman_active": false, "kinetic_energy": "O 65%, Si 35%", "motion": "stretches Si–O"}, {"frequency_cm-1": 1037, "symmetry": "B1u (∥ c)", "relative_intensity": 79, "raman_active": false, "kinetic_energy": "O 77%, Si 23%", "motion": "stretches Si–O"}, {"frequency_cm-1": 1082, "symmetry": "B2u (∥ b)", "relative_intensity": 25, "raman_active": false, "kinetic_energy": "O 91%", "motion": "stretches Si–O"}, {"frequency_cm-1": 1091, "symmetry": "B1g", "relative_intensity": null, "raman_active": true, "kinetic_energy": "O 89%", "motion": "stretches Si–O"}]}, "structure": {"cell": {"a": 9.385, "b": 9.625, "c": 5.469}, "sites": [["Zn", "8g", 0, 0.1886, 0.25], ["Si", "8j", 0.2084, 0.4179, 0], ["O", "8f", 0.3347, 0, 0.25], ["O", "8j", 0.12, 0.8963, 0], ["O", "8j", 0.1189, 0.274, 0]], "relaxed_in": "r²SCAN", "starting_structure": "a calculated one from the Alexandria database"}, "ground_state": {"method": "r²SCAN", "program": "dft", "energy_above_hull_meV_per_atom": 39, "magnetic_order": "none"}, "notes_on_the_results": {"notes": ["The Born charges, as means over directions and each element's atoms, are 2.05 for Zn, 3.37 for Si and −1.81 for O. A line's dipole needn't follow from the mean Born charges, since their principal values run from −3.15 to −1.08 for O.", "The remaining notes are on the crystal's structure and ground state.", "The crystal's relaxation moved far from the starting structure.", "Another structure of this formula, a measured one (COD 2106565) in space group C2/c, lies 11 meV per atom below the crystal."]}, "run_times": {"this_property": ["r²SCAN DFPT Γ-point phonons, permittivity and Born charges with their ground state (20 atoms, 45 k-points, further k-points of its own for the field's response): 37 s on 16 vCPUs (Intel Xeon)."]}}